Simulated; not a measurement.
{"conductor": "RhAl (CsCl type)", "space_group": "Pm-3m (221)", "shape": "a free-standing wire along [111]", "atoms_in_the_bare_cut's_repeat": "Al10Rh10", "nominal_diameter_nm_at_r²SCAN's_lattice": 0.81, "series": ["The wires of RhAl (CsCl type) along [111]", "Conductors' bare wires of about 0.8 nm in diameter"], "about": "The ballistic conductance counts the channels that are open along the current, with the atoms at rest. It's the most that this perfect periodic structure could pass, with ideal contacts, and isn't a resistivity: a real line conducts far less once it's longer than a mean free path, and roughness can scatter its surface's states most.", "method": "Plane-wave PAW DFT in VASP, in r²SCAN, PBEsol, RPBE and PBEsol+SOC, at 450 eV, with the datasets Al and Rh_pv, about 11 Å of vacuum and no dipole correction. The structure is r²SCAN's, and in PBEsol and RPBE it's scaled evenly to that method's own bulk volume, without being relaxed again. PBEsol+SOC adds spin–orbit coupling to PBEsol's converged potential, without further self-consistency. The self-consistent run, which gives the work function, has a Gaussian smearing of 0.06 eV, and k-points that span 60 Å or more. In its fixed potential we took the bands and their slopes at 37 k-points in r²SCAN, on a mesh that is 3 times as fine near the Fermi level. Our own script then continued each level linearly across its cell of that mesh, found the chemical potential at 300 K, and averaged the number of open channels over the electrons' energies. The bulk's values are calculated likewise, along the same direction. The nominal diameter and cross-section are those of a cylinder that holds the conductor's atoms at the bulk's mean volume for an atom. The excess energy is at 0 K, over as much of the bulk crystal as its atoms make. 1 fΩ m² is 10⁻¹⁵ Ω m², and one quantum is 77.5 µS.", "structure_found_by": "Of the round cuts of about this diameter through the crystal, we took the one that breaks the fewest bonds for its girth and keeps near the formula, by a count of bonds and not by DFT. It keeps r²SCAN's bulk lattice along its axis, in the shortest repeat. PBEsol relaxed all its atoms, both as cut and from a shaken start with no symmetry. The shaken one ended no lower, to within 7 meV, so r²SCAN then relaxed the other. Longer repeats and other packings weren't searched, so it needn't be the lowest form, and a real wire might reconstruct or break up. r²SCAN's relaxation has 0.1 eV of smearing, and k-points that span 40 Å or more. With those it also tried a start with parallel moments and one with mixed signs. No moment of 0.1 μB stayed that lowers the cell by 3 meV, so the final runs start with no spin. r²SCAN was also searched again with its final run's settings, from parallel and mixed moments, and the lowest settled state is taken if it's over 3 meV lower, in that method alone and with no further relaxation.", "tests": "Our sums gave free electrons' exact conductance within 1% in one, two and three dimensions, but they can miscount at a node or a small gap, usually upwards, unless the mesh there is very fine. Several metals' bulk conductances are within about 1% of those that a second code, our DFT code, gave by another method, and CoSi's and CuAl2's within 3%. A finer mesh moved most tested bulks' by at most about 1%. In six wires, of Cu, Ru, Mo, NiAl, CoSi and NbAs, a cutoff of 600 eV, 5 Å more vacuum or denser k-points in the self-consistent run moved r²SCAN's conductance by at most 1.3%, its excess energy by 0.2% and its work function by 0.09 eV (2%). Two other settings matter more. ", "lab_check": "The conductance hasn't been checked against measurements. The work functions missed our check, on 24 clean faces of ten elements, in films of 1.5 nm or more, against Derry, Kern and Worth's recommended values (as arXiv:1902.07811 quotes them). On average r²SCAN's were 0.28 eV (5.9%) off, PBEsol's 0.20 eV (4.2%) and RPBE's 0.41 eV (8.7%), mostly too low, where our mark was 5%. Their changes between faces were 38 to 43% off, against a mark of 35%, though about 89% had the right sign.", "results": {"r²SCAN": {"ballistic_conductance_along": {"[111]": {"in_quanta_of_2e2_over_h": 3.21, "per_area_of_the_cross_section_per_fOhm_m2": 0.485, "the_bulk's_per_fOhm_m2": 0.418, "over_the_bulk's": 1.16, "quanta_with_the_chemical_potential_shifted_by_eV": {"-0.2": 3.73, "-0.1": 3.83, "+0.1": 3.39, "+0.2": 4.93}, "conductivity_over_the_bulk's_if_all_states_had_one_lifetime": 0.603}}, "density_of_states_at_the_chemical_potential_per_eV_and_atom_of_the_conductor": 0.286, "the_bulk's_density_of_states": 0.217, "work_function_eV": 4.46, "excess_energy_eV_per_atom": 0.983, "excess_energy_per_nominal_surface_J_m2": 2.41}, "PBEsol": {"lengths_scaled_by": 0.9982, "ballistic_conductance_along": {"[111]": {"in_quanta_of_2e2_over_h": 3.6, "per_area_of_the_cross_section_per_fOhm_m2": 0.547, "the_bulk's_per_fOhm_m2": 0.43, "over_the_bulk's": 1.27, "quanta_with_the_chemical_potential_shifted_by_eV": {"-0.2": 3.47, "-0.1": 3.93, "+0.1": 3.88, "+0.2": 4.52}, "conductivity_over_the_bulk's_if_all_states_had_one_lifetime": 0.742}}, "density_of_states_at_the_chemical_potential_per_eV_and_atom_of_the_conductor": 0.332, "the_bulk's_density_of_states": 0.233, "work_function_eV": 4.49, "excess_energy_eV_per_atom": 1.011, "excess_energy_per_nominal_surface_J_m2": 2.49}, "RPBE": {"lengths_scaled_by": 1.0138, "ballistic_conductance_along": {"[111]": {"in_quanta_of_2e2_over_h": 3.52, "per_area_of_the_cross_section_per_fOhm_m2": 0.519, "the_bulk's_per_fOhm_m2": 0.427, "over_the_bulk's": 1.22, "quanta_with_the_chemical_potential_shifted_by_eV": {"-0.2": 3.2, "-0.1": 3.89, "+0.1": 3.92, "+0.2": 4.7}, "conductivity_over_the_bulk's_if_all_states_had_one_lifetime": 0.695}}, "density_of_states_at_the_chemical_potential_per_eV_and_atom_of_the_conductor": 0.342, "the_bulk's_density_of_states": 0.254, "work_function_eV": 4.3, "excess_energy_eV_per_atom": 0.823, "excess_energy_per_nominal_surface_J_m2": 1.96}, "PBEsol+SOC": {"lengths_scaled_by": 0.9982, "ballistic_conductance_along": {"[111]": {"in_quanta_of_2e2_over_h": 3.44, "per_area_of_the_cross_section_per_fOhm_m2": 0.522, "the_bulk's_per_fOhm_m2": 0.429, "over_the_bulk's": 1.22, "quanta_with_the_chemical_potential_shifted_by_eV": {"-0.2": 3.04, "-0.1": 3.73, "+0.1": 3.31, "+0.2": 4.28}, "conductivity_over_the_bulk's_if_all_states_had_one_lifetime": 0.659}}, "density_of_states_at_the_chemical_potential_per_eV_and_atom_of_the_conductor": 0.339, "the_bulk's_density_of_states": 0.234}}, "agreement_on_the_conductance_per_area": {"[111]": {"range_across_methods_as_percent_of_their_mean": 12, "it_is": "above the bulk's in every method"}}, "inside_the_wire": {"about": "In r²SCAN. The shares of the conductance along [111] weigh each state by its projections on the atoms' spheres, which favour d orbitals.", "a_bond_joins_atoms_of_the_ideal_cut_within_A": 3.09, "percent_of_the_bulk's_bonds_lost": 31, "mean_change_in_a_bond's_length_percent": -1.7, "widest_distance_across_between_nuclei_A": 7.1, "percent_of_atoms_that_lost_a_bond": 80, "percent_of_the_conductance_on_those": 88}, "structure_in_r²SCAN": {"repeat_A": [[5.157, 0.0, 0.0]], "currents'_directions": {"[111]": [1.0, 0.0, 0.0]}, "atoms_A": [["Rh", 0.023, 5.139, 6.948], ["Al", 2.611, 5.185, 6.867], ["Al", 4.267, 3.965, 8.981], ["Rh", 1.696, 4.011, 8.9], ["Rh", 3.438, 6.358, 8.954], ["Al", 0.86, 6.464, 9.014], ["Al", 0.86, 2.686, 6.834], ["Rh", 3.439, 2.792, 6.895], ["Rh", 1.679, 7.481, 6.908], ["Al", 4.293, 7.511, 6.905], ["Rh", 1.679, 4.002, 4.9], ["Al", 4.293, 3.99, 4.873], ["Rh", 3.598, 6.333, 4.879], ["Al", 0.986, 6.343, 4.862], ["Al", 2.583, 1.639, 8.943], ["Rh", 0.04, 1.669, 8.94], ["Al", 2.583, 5.16, 10.976], ["Rh", 0.04, 5.149, 10.948], ["Rh", 3.276, 2.817, 10.969], ["Al", 0.731, 2.807, 10.986]]}, "run_times": ["r²SCAN relaxation of a bulk crystal, in VASP, 2 runs (2 atoms): 19 to 41 s each on 16 vCPUs (AMD EPYC, Intel Xeon).", "r²SCAN bands of a bulk crystal, in VASP (2 atoms): 330 s on 16 vCPUs (AMD EPYC).", "PBEsol relaxation of a bulk crystal, in VASP, 2 runs (2 atoms): 8 to 13 s each on 16 vCPUs (AMD EPYC).", "PBEsol bands of a bulk crystal, in VASP (2 atoms): 99 s on 16 vCPUs (AMD EPYC).", "RPBE relaxation of a bulk crystal, in VASP, 2 runs (2 atoms): 7 to 17 s each on 16 vCPUs (Intel Xeon).", "RPBE bands of a bulk crystal, in VASP (2 atoms): 109 s on 16 vCPUs (AMD EPYC).", "PBEsol bands with spin–orbit coupling of a bulk crystal, in VASP (2 atoms): 433 s on 16 vCPUs (AMD EPYC).", "PBEsol relaxation of a wire, in VASP, 2 runs (20 atoms): 337 to 443 s each on 32 vCPUs (AMD EPYC).", "r²SCAN relaxation of a wire, in VASP (20 atoms): 417 s on 32 vCPUs (Intel Xeon).", "r²SCAN single point of a wire, in VASP, 4 runs (20 atoms): 213 to 954 s each on 32 vCPUs (AMD EPYC, Intel Xeon).", "r²SCAN bands of a wire, in VASP (20 atoms): 1,265 s on 32 vCPUs (AMD EPYC).", "r²SCAN single point of a bulk crystal, in VASP (2 atoms): 65 s on 16 vCPUs (AMD EPYC).", "PBEsol bands of a wire, in VASP (20 atoms): 360 s on 32 vCPUs (AMD EPYC).", "PBEsol single point of a bulk crystal, in VASP (2 atoms): 31 s on 16 vCPUs (AMD EPYC).", "RPBE bands of a wire, in VASP (20 atoms): 513 s on 32 vCPUs (AMD EPYC).", "RPBE single point of a bulk crystal, in VASP (2 atoms): 30 s on 16 vCPUs (AMD EPYC).", "PBEsol bands with spin–orbit coupling of a wire, in VASP (20 atoms): 1,612 s on 32 vCPUs (Intel Xeon)."]}